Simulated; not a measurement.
{"formula": "KEuP4O12", "space_group": "P2_1/c", "property": "band gap", "method": {"name": "HSE06, without phonons or spin–orbit coupling", "program": "dft", "known_error": "We have no test on trivalent europium, whose empty 4f level may set the gap, and in our tests on three chalcogenides of divalent europium, whose gaps start from 4f levels, HSE06 was 1 to 1.5 eV narrower than the measured gap."}, "notes": ["HSE06 with spin–orbit coupling isn't set up here for magnets.", "Spin–orbit coupling, which is left out, splits a partly filled f shell, and may change this gap markedly.", "Coordinates of k are in the reciprocal axes of the conventional cell.", "The remaining notes are on the crystal's structure and ground state.", "r²SCAN puts Eu's filled 4f levels too high, which narrows the gap of a compound of divalent Eu or closes it, and its volume can be 5% too small. It also binds trivalent Eu too weakly, by about 0.6 eV for each Eu atom beyond its usual error, in our test against measurement.", "r²SCAN can choose the wrong magnetic order, or give one to a crystal that really has none."], "caution": "The crystal's structure or ground state is in some doubt; see the notes after the results.", "values": {"band_gap_eV": 3.73, "gap_type": "direct", "valence_top_at": "Γ", "conduction_bottom_at": "Γ", "least_direct_gap_eV": 3.73, "band_gap_with_spin_orbit_eV": null}, "structure": {"cell": {"a": 10.441, "b": 9.019, "c": 12.782, "beta": 125.74}, "sites": [["K", "4e", 0.2551, 0.0712, 0.045], ["Eu", "4e", 0.3147, 0.7272, 0.8135], ["P", "4e", 0.0175, 0.0231, 0.2664], ["P", "4e", 0.1971, 0.6038, 0.0179], ["P", "4e", 0.3173, 0.1702, 0.3575], ["P", "4e", 0.3843, 0.0958, 0.739], ["O", "4e", 0.0349, 0.5468, 0.8901], ["O", "4e", 0.0596, 0.5878, 0.7044], ["O", "4e", 0.142, 0.5913, 0.3155], ["O", "4e", 0.1469, 0.1535, 0.3298], ["O", "4e", 0.1621, 0.7059, 0.0897], ["O", "4e", 0.2609, 0.0525, 0.5915], ["O", "4e", 0.2728, 0.2083, 0.7491], ["O", "4e", 0.3022, 0.6548, 0.9824], ["O", "4e", 0.3612, 0.0318, 0.3218], ["O", "4e", 0.4214, 0.2381, 0.4875], ["O", "4e", 0.4242, 0.5357, 0.3236], ["O", "4e", 0.4832, 0.6809, 0.7445]], "relaxed_in": "r²SCAN", "starting_structure": "a measured one from the Crystallography Open Database"}, "ground_state": {"method": "r²SCAN", "program": "dft", "energy_above_hull_meV_per_atom": 0, "band_gap_eV": 0.78, "magnetic_order": "ferromagnetic", "kind_of_order_is_decided_in_this_method": false}, "notes_on_the_results": {"notes": ["Both edges belong to the majority spin.", "The conduction bands are as low at the zone-boundary point k = (0.5, 0, 0), to within 0.01 eV.", "The remaining notes are on the crystal's structure and ground state.", "Its Eu has a moment of about 6 μB, which marks it as trivalent, or nearly so. The real trivalent ion has no moment in its ground state, since its orbital moment, which is left out here, cancels its spin. r²SCAN also puts its one empty majority-spin 4f level at or just above the Fermi level, which closes any real gap or makes it far too narrow.", "The magnetic order is undecided, since the lowest states are too close to rank with confidence."]}, "run_times": {"this_property": ["HSE06 single point with band energies (72 atoms, 6 k-points, bands at 6 k-points, spin-polarised): 2.4 min on 32 vCPUs (AMD EPYC)."]}}